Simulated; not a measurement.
{"formula": "Sr3Cu4Ag2", "space_group": "C2/m", "property": "Bader charges", "method": {"name": "r²SCAN, with Bader's analysis of the density", "program": "our DFT code", "known_error": "In our tests on over 100 crystals, our DFT code's and VASP's mean charges of an element differed by 0.01 e in the median, and by about 0.3 e at most, in perchlorates, where our DFT code's match a calculation with all the electrons."}, "notes": ["Sites are numbered by element in the order of the structure's list, and are given only where an element's atoms differ by 0.05 e or more.", "A Bader charge is not an oxidation state: in a salt it's usually smaller, and in an alloy it also counts how the atoms share the space.", "Our own script averages the atoms' charges, and gives any maximum of the density on a bond between two like atoms of a non-metal or metalloid to those atoms.", "Electrons between the atoms, as in an electride, count as an atom's unless the density has a maximum there."], "structure": {"cell": {"a": 11.398, "b": 4.39, "c": 8.739, "beta": 103.47}, "sites": [["Sr", "2a", 0, 0, 0], ["Sr", "4i", 0.3365, 0, 0.3305], ["Cu", "4i", 0.0542, 0, 0.3975], ["Cu", "4i", 0.2729, 0, 0.9536], ["Ag", "4i", 0.3846, 0, 0.7233]], "relaxed_in": "r²SCAN", "starting_structure": "a calculated one from the Alexandria database"}, "values": {"mean_charges_e": {"Sr": 1.37, "Cu": -0.61, "Ag": -0.82}, "charges_of_unlike_sites_e": {"Cu1": -0.59, "Cu2": -0.64}, "mean_basin_volumes_Å3": {"Sr": 20.1, "Cu": 23.5, "Ag": 29.1}}, "ground_state": {"method": "r²SCAN", "program": "our DFT code", "energy_above_hull_meV_per_atom": 58, "magnetic_order": "none"}, "run_times": {"this_property": ["Our DFT code, r²SCAN single point with Bader charges (9 atoms, 480 k-points): 15 s on 16 vCPUs (AMD EPYC)."]}}